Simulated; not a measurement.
{"material": "amorphous SiO₂/largely crystalline HfO₂ with an oxide layer of 75% Ge and 25% Pr", "family": "dipole layers between amorphous silica and largely crystalline hafnia", "design": {"dopant": "Ge", "codopant": "Pr", "share": 25}, "added_cations_1e14_per_cm2": {"Ge": 5.44, "Pr": 1.81}, "method": "Learned potentials made this structure. NEP89 quenched the two films, and PET-MAD relaxed them, and then, with every mass set to 25 u, melted the middle of the stack at 5000 K, held it at 3200 K for 4.5 ps, cooled it to 1400 K in 9 ps and then to 100 K, and relaxed it. r²SCAN in our DFT code at 500 eV (PAW, Γ point, dipole correction) then relaxed it for up to 12 steps, towards 0.12 eV/Å. Atoms tagged 0 stayed where the potentials put them, and those tagged 2 moved as one body. The undoped stacks' and crystalline oxides' values were calculated beforehand in our DFT code, with the same PAW files. A threshold shift is the vacuum step of a blank, which is the same stack with a layer of HfO₂, less this stack's. The learned potential is poor for open 4f shells, so it melted La in place of Pr, and only the DFT relaxation tells the two apart. There Pr is trivalent, with its 4f electrons held in the core, so their levels are left out of the gap.", "check_against_measurements": "This method missed its check: for six elements, differences between mean shifts were 0.32 V off, where 0.25 was allowed and predicting no change gives 0.44. That supports a large change's direction, and not its size. The other quantities are unchecked. No measured shift was compared for Ge. No measured shift was compared for Pr.", "limits": "There is no silicon channel, gate metal or fixed charge, and the layer was put at the interface by hand. The potentials have no explicit long-range electrostatics. PET-MAD's energies favour large dipoles more than r²SCAN's do, so it probably exaggerates differences between layers. The slab's free faces can set its gap. The melt's height is fixed by an assumed volume for each oxide, which the added thickness mostly repeats.", "note": "This is one small glass. Its step scatters from glass to glass by 0.6 to 1.2 V, depending on the layer, so only the mean of many is a prediction. A state's shares are as our DFT code divides it among the atoms, and another division would give other shares.", "caution": "Some of these results are doubtful; see the notes after them.", "zero_of_the_shifts": "The blank only adds HfO₂ to HfO₂, which should shift nothing, yet its vacuum step lies 0.26 ± 0.05 V from that of the stack with no layer, for an unknown cause. So the zero of these shifts is unsure by about that much, and those from the blank were mostly more negative than the measured ones. This layer's mean shift is negative from the blank and positive from the stack with no layer, so the calculation doesn't show which way it moves a threshold.", "threshold_shift_of_all_cells_V": {"mean": -0.194, "standard_error": 0.071, "cells": 126, "mean_from_the_stack_with_no_layer": 0.079}, "r2SCAN": {"vacuum_step_hafnia_less_silica_eV": -1.189, "slab_gap_eV": 3.843, "highest_filled_state_shares": {"O": 0.94, "Si": 0.0, "Hf": 0.01, "Ge": 0.02, "Pr": 0.03}, "lowest_empty_state_shares": {"O": 0.39, "Si": 0.0, "Hf": 0.58, "Ge": 0.02, "Pr": 0.01}, "threshold_shift_V": 0.223, "largest_force_left_eV_per_angstrom": 0.107, "dopants": {"Ge": {"effective_coordination_number": 4.1, "oxygen_bond_angstrom": 1.767, "share_of_its_oxygens_on_Si": 0.3, "share_of_its_oxygens_on_Hf": 0.48}, "Pr": {"effective_coordination_number": 5.62, "oxygen_bond_angstrom": 2.467, "share_of_its_oxygens_on_Si": 0.29, "share_of_its_oxygens_on_Hf": 0.57}}, "Si_O_Si_bridges": 43, "oxygens_on_one_Si": 10, "O_O_bonds": 0}, "HSE06_on_that_structure": {"vacuum_step_hafnia_less_silica_eV": -1.294, "slab_gap_eV": 4.971}, "structure_from_the_learned_potentials": {"cell_angstrom": [10.5, 10.5, 29.0], "elements": "O Si Si Si O O O Si O O O O O O O Si O O Si Si O O Si O O Si O O Si O Si O Si O Si O O O Si O O O O O Si Si O O O Si O O O O Si O O Si O O O O O Si O Si O Si Si Si O O O O Hf O O O Hf Hf O Hf O Hf Hf O O Hf O O O O Hf O O O O Hf Hf O O O Hf O O Hf O O O O Hf O Hf Hf O O Hf Hf Hf O O O O O O O O O Hf O O Hf Hf Hf Hf O O O O Hf O O O O O Ge O O Pr O O Ge Ge O O O O Ge Ge O O O O Pr O Ge O", "tags": "00010101100101010011101101110001011110000001000010010101011110101100010112121211111222221212111212222222112122211212121121221211112122121122211111111111111111111111111", "positions_angstrom": [[7.743, 0.365, 5.462], [9.655, 6.299, 8.081], [7.18, 1.645, 6.337], [9.177, 6.194, 11.136], [1.966, 5.513, 5.664], [1.264, 2.054, 10.891], [10.245, 7.582, 7.296], [1.693, 8.97, 10.044], [9.168, 2.652, 13.208], [6.762, 8.245, 5.268], [7.498, 1.3, 7.915], [0.421, 9.946, 10.323], [8.402, 5.485, 7.43], [3.261, 3.156, 12.186], [0.429, 5.288, 8.002], [8.407, 1.27, 13.794], [3.124, 0.401, 6.689], [3.268, 7.054, 7.426], [2.354, 10.172, 14.594], [2.16, 3.398, 11.014], [7.261, 4.4, 13.128], [9.973, 4.476, 5.711], [4.41, 6.843, 11.218], [4.935, 8.329, 11.703], [5.882, 6.712, 7.255], [1.442, 6.346, 11.312], [7.86, 6.874, 11.738], [7.233, 10.378, 10.059], [1.796, 0.036, 7.558], [5.55, 1.588, 6.138], [4.544, 6.226, 8.013], [1.439, 7.373, 10.024], [3.195, 3.532, 8.105], [9.273, 6.648, 9.592], [8.218, 3.538, 12.172], [7.376, 2.442, 11.29], [1.836, 4.283, 16.266], [1.057, 1.199, 8.453], [6.973, 10.341, 8.464], [4.412, 6.795, 5.128], [4.245, 4.676, 7.631], [9.366, 8.758, 5.276], [4.045, 2.17, 8.214], [2.838, 3.836, 9.629], [7.913, 9.271, 5.857], [8.308, 4.665, 6.033], [7.144, 5.593, 5.229], [2.264, 9.379, 8.604], [1.297, 4.732, 11.304], [2.872, 6.86, 5.849], [5.365, 10.351, 8.106], [4.55, 6.582, 9.615], [7.734, 9.245, 7.506], [2.705, 9.432, 11.2], [6.051, 6.814, 5.643], [9.368, 1.407, 10.155], [7.751, 3.126, 6.007], [8.033, 0.972, 10.971], [2.172, 1.04, 13.712], [4.526, 0.539, 12.233], [6.183, 9.209, 18.387], [1.903, 3.441, 7.093], [10.492, 6.71, 11.97], [0.908, 4.65, 6.57], [1.0, 9.39, 14.768], [3.944, 9.515, 12.212], [0.64, 10.018, 6.587], [0.274, 8.526, 6.096], [4.538, 0.976, 7.256], [0.413, 1.037, 9.95], [1.712, 7.989, 5.458], [8.235, 0.331, 12.467], [8.494, 5.595, 18.363], [2.167, 5.799, 22.05], [9.78, 2.37, 19.773], [10.14, 2.304, 21.844], [0.815, 9.143, 18.019], [2.168, 9.299, 22.053], [4.402, 2.161, 19.799], [4.577, 5.658, 19.78], [3.458, 0.39, 19.814], [9.968, 5.881, 19.773], [3.131, 10.445, 15.996], [3.633, 9.298, 23.451], [6.298, 0.555, 22.349], [7.413, 2.306, 22.051], [4.885, 5.804, 21.867], [6.298, 7.553, 22.349], [2.307, 7.269, 16.39], [4.928, 0.552, 23.823], [5.992, 7.457, 20.237], [7.743, 4.055, 23.868], [9.995, 9.506, 19.633], [6.013, 3.765, 20.143], [0.784, 4.053, 20.249], [7.41, 9.304, 22.054], [4.322, 5.907, 15.206], [3.633, 2.298, 23.451], [8.89, 2.303, 23.432], [10.182, 7.553, 23.798], [7.742, 0.556, 23.866], [10.138, 5.802, 21.844], [3.632, 5.798, 23.449], [4.885, 9.304, 21.868], [8.848, 7.731, 19.718], [2.297, 0.358, 17.826], [2.485, 7.548, 23.867], [5.969, 0.697, 20.086], [2.485, 4.048, 23.867], [4.928, 7.55, 23.824], [1.053, 0.548, 22.332], [6.863, 6.974, 14.257], [2.054, 7.506, 18.429], [1.053, 4.048, 22.329], [3.039, 2.272, 18.181], [2.485, 0.548, 23.872], [7.232, 7.34, 18.609], [8.89, 5.802, 23.431], [1.93, 4.012, 18.494], [8.724, 4.123, 20.293], [10.183, 4.05, 23.8], [5.863, 1.42, 17.172], [10.18, 0.553, 23.799], [4.928, 4.052, 23.825], [3.51, 7.401, 19.906], [4.886, 2.305, 21.868], [8.773, 9.857, 17.828], [3.429, 9.198, 13.743], [4.641, 9.202, 19.729], [3.47, 9.057, 18.057], [2.168, 2.297, 22.053], [10.108, 9.736, 16.136], [1.052, 7.549, 22.329], [8.889, 9.302, 23.431], [7.231, 0.555, 18.446], [7.412, 5.804, 22.052], [9.309, 0.713, 14.989], [0.8, 7.642, 20.191], [7.743, 7.553, 23.866], [6.298, 4.054, 22.35], [10.138, 9.303, 21.844], [9.297, 8.007, 15.589], [0.722, 0.66, 20.021], [7.97, 2.625, 18.37], [5.306, 5.755, 11.974], [6.774, 6.032, 12.822], [0.146, 3.066, 18.081], [0.711, 0.908, 16.797], [10.133, 3.249, 15.862], [3.374, 5.571, 18.016], [3.438, 3.983, 20.03], [8.159, 6.713, 15.506], [5.755, 1.197, 15.414], [6.944, 7.298, 16.668], [4.499, 2.195, 14.655], [9.039, 4.563, 11.227], [5.899, 10.018, 15.102], [2.945, 5.644, 16.142], [3.676, 1.794, 13.179], [7.12, 1.907, 14.533], [2.927, 6.64, 11.883], [8.679, 0.625, 19.962], [8.893, 5.14, 15.531], [4.804, 8.223, 15.809], [0.83, 5.838, 18.334], [7.421, 4.223, 19.027], [6.125, 5.516, 18.503]]}, "structure_after_r2SCAN": {"cell_angstrom": [10.5, 10.5, 29.0], "elements": "O Si Si Si O O O Si O O O O O O O Si O O Si Si O O Si O O Si O O Si O Si O Si O Si O O O Si O O O O O Si Si O O O Si O O O O Si O O Si O O O O O Si O Si O Si Si Si O O O O Hf O O O Hf Hf O Hf O Hf Hf O O Hf O O O O Hf O O O O Hf Hf O O O Hf O O Hf O O O O Hf O Hf Hf O O Hf Hf Hf O O O O O O O O O Hf O O Hf Hf Hf Hf O O O O Hf O O O O O Ge O O Pr O O Ge Ge O O O O Ge Ge O O O O Pr O Ge O", "tags": "00010101100101010011101101110001011110000001000010010101011110101100010112121211111222221212111212222222112122211212121121221211112122121122211111111111111111111111111", "positions_angstrom": [[7.743, 0.365, 5.462], [9.655, 6.299, 8.081], [7.18, 1.645, 6.337], [9.176, 6.141, 11.138], [1.966, 5.513, 5.664], [1.265, 2.036, 10.897], [10.245, 7.582, 7.296], [1.716, 8.949, 10.049], [9.207, 2.597, 13.201], [6.762, 8.245, 5.268], [7.498, 1.3, 7.915], [0.464, 9.938, 10.354], [8.402, 5.485, 7.43], [3.29, 3.062, 12.172], [0.429, 5.288, 8.002], [8.472, 1.183, 13.752], [3.124, 0.401, 6.689], [3.268, 7.054, 7.426], [2.379, 10.028, 14.543], [2.181, 3.362, 11.022], [7.253, 4.309, 13.113], [9.973, 4.476, 5.711], [4.428, 6.781, 11.214], [4.999, 8.248, 11.681], [5.882, 6.712, 7.255], [1.45, 6.32, 11.316], [7.842, 6.788, 11.733], [7.241, 10.344, 10.051], [1.796, 0.036, 7.558], [5.55, 1.588, 6.138], [4.544, 6.226, 8.013], [1.438, 7.353, 10.028], [3.195, 3.532, 8.105], [9.276, 6.616, 9.598], [8.239, 3.475, 12.17], [7.4, 2.374, 11.291], [1.791, 4.127, 16.236], [1.057, 1.199, 8.453], [6.973, 10.341, 8.464], [4.412, 6.795, 5.128], [4.245, 4.676, 7.631], [9.366, 8.758, 5.276], [4.045, 2.17, 8.214], [2.827, 3.821, 9.628], [7.913, 9.271, 5.857], [8.308, 4.665, 6.033], [7.144, 5.593, 5.229], [2.264, 9.379, 8.604], [1.34, 4.701, 11.354], [2.872, 6.86, 5.849], [5.365, 10.351, 8.106], [4.557, 6.549, 9.609], [7.734, 9.245, 7.506], [2.772, 9.379, 11.171], [6.051, 6.814, 5.643], [9.377, 1.368, 10.109], [7.751, 3.126, 6.007], [8.069, 0.919, 10.952], [2.218, 0.901, 13.666], [4.589, 0.444, 12.207], [6.16, 9.027, 18.384], [1.903, 3.441, 7.093], [10.491, 6.658, 11.969], [0.908, 4.65, 6.57], [1.018, 9.257, 14.731], [4.008, 9.424, 12.189], [0.64, 10.018, 6.587], [0.274, 8.526, 6.096], [4.538, 0.976, 7.256], [0.43, 1.02, 9.952], [1.712, 7.989, 5.458], [8.337, 0.253, 12.421], [8.418, 5.411, 18.358], [2.028, 5.622, 22.037], [9.662, 2.207, 19.755], [10.002, 2.127, 21.83], [0.805, 9.027, 17.997], [2.029, 9.123, 22.04], [4.278, 1.985, 19.817], [4.47, 5.476, 19.764], [3.358, 0.19, 19.77], [9.881, 5.711, 19.754], [3.185, 10.256, 15.944], [3.495, 9.122, 23.437], [6.159, 0.379, 22.335], [7.274, 2.13, 22.038], [4.747, 5.628, 21.853], [6.159, 7.376, 22.335], [2.243, 7.112, 16.378], [4.79, 0.376, 23.81], [5.889, 7.278, 20.219], [7.605, 3.879, 23.854], [9.929, 9.368, 19.597], [5.886, 3.597, 20.137], [0.666, 3.866, 20.224], [7.272, 9.128, 22.04], [4.291, 5.797, 15.198], [3.495, 2.121, 23.437], [8.752, 2.127, 23.418], [10.044, 7.377, 23.784], [7.604, 0.38, 23.853], [10.0, 5.626, 21.83], [3.494, 5.622, 23.435], [4.746, 9.127, 21.854], [8.779, 7.585, 19.634], [2.314, 0.181, 17.754], [2.347, 7.371, 23.853], [5.849, 0.524, 20.052], [2.347, 3.872, 23.853], [4.79, 7.373, 23.81], [0.915, 0.372, 22.318], [6.832, 6.872, 14.248], [1.982, 7.35, 18.412], [0.915, 3.872, 22.315], [2.979, 2.106, 18.163], [2.346, 0.371, 23.858], [7.15, 7.146, 18.599], [8.752, 5.626, 23.417], [1.831, 3.831, 18.474], [8.605, 3.966, 20.308], [10.045, 3.874, 23.786], [5.9, 1.184, 17.05], [10.042, 0.376, 23.786], [4.79, 3.875, 23.811], [3.41, 7.227, 19.899], [4.748, 2.129, 21.854], [8.786, 9.803, 17.771], [3.453, 9.058, 13.697], [4.584, 9.024, 19.707], [3.479, 8.845, 18.004], [2.03, 2.12, 22.039], [10.117, 9.628, 16.092], [0.914, 7.373, 22.315], [8.751, 9.126, 23.418], [7.165, 0.374, 18.42], [7.274, 5.627, 22.038], [9.387, 0.651, 14.947], [0.702, 7.486, 20.161], [7.605, 7.376, 23.852], [6.159, 3.878, 22.336], [10.0, 9.126, 21.83], [9.25, 7.911, 15.58], [0.615, 0.512, 20.031], [7.849, 2.447, 18.411], [5.292, 5.662, 11.959], [6.757, 5.938, 12.812], [0.034, 2.9, 18.049], [0.77, 0.775, 16.728], [10.152, 3.136, 15.797], [3.305, 5.381, 17.993], [3.316, 3.815, 20.029], [8.13, 6.6, 15.488], [5.796, 0.998, 15.3], [6.894, 7.15, 16.653], [4.547, 2.061, 14.607], [9.061, 4.506, 11.231], [5.936, 9.837, 14.914], [2.913, 5.502, 16.131], [3.712, 1.683, 13.138], [7.158, 1.767, 14.466], [2.938, 6.627, 11.873], [8.572, 0.438, 19.972], [8.889, 5.046, 15.494], [4.764, 8.112, 15.789], [0.774, 5.67, 18.342], [7.318, 4.052, 19.03], [6.042, 5.337, 18.497]]}, "notes_on_the_results": {"known_limit": "Where our DFT code holds a lanthanide's 4f shell in the core, it uses pslibrary's PAW files with an added f projector. That projector was set by agreement with VASP, so a repeat in VASP isn't wholly independent. "}, "run_times": ["melt and quench of 2 cells with the learned potential PET-MAD, 64 runs (167 atoms): 2,354 to 7,652 s each on 4 vCPUs (AMD EPYC, Intel Xeon).", "r²SCAN relaxation in our DFT code, 128 runs (167 atoms): 115 to 1,089 s each on 16 vCPUs (AMD EPYC, Intel Xeon).", "HSE06 single point in our DFT code, 4 runs (167 atoms): 449 to 905 s each on 16 vCPUs (AMD EPYC, Intel Xeon)."]}